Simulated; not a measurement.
{"formula": "Sr2TcH6", "space_group": "Fm-3m", "property": "magnetic ground state among collinear orders", "method": {"name": "r²SCAN", "program": "dft", "known_error": "On insulators without a U in our tests, it told rightly whether a magnet has a net moment or is an antiferromagnet in 124 of 135, missed measured ordered moments by 0.4 μB on average, and gave an order to 9 of 22 that really have none. Its competing phases and elements may have used any of our builds. Put on one zero, their energies agreed within 0.13 meV per atom in nine of ten, but about one magnetic run in fifty ended in another state."}, "notes": ["The moments are spins alone, and a site's is that within a sphere whose radius is about 0.4 of its atom's shortest bond."], "caution": "Some of these results are doubtful; see the notes after them.", "structure": {"cell": {"a": 7.695}, "sites": [["Sr", "8c", 0.25, 0.25, 0.25], ["Tc", "4a", 0, 0, 0], ["H", "24e", 0.2309, 0, 0]], "relaxed_in": "r²SCAN", "starting_structure": "a calculated one, made by putting other elements into a structure from the Materials Project or the Crystallography Open Database and relaxing it with the learned potential PET-OMat"}, "values": {"magnetic_order": "ferromagnetic", "kind_of_order_is_decided_in_this_method": true, "net_moment_μB_per_formula_unit": 1.0, "magnetisation_T": 0.1, "site_moments_μB": {"Tc": 0.44}, "list_of_orders": [{"order": "parallel spins", "energy_meV_per_magnetic_atom": 0}, {"order": "spins opposed in 1/3 of the Tc–Tc pairs at 5.41 Å", "energy_meV_per_magnetic_atom": 1.6}, {"order": "spins opposed in 2/3 of the Tc–Tc pairs at 5.41 Å", "energy_meV_per_magnetic_atom": 2.9}, {"order": "spins opposed in 5/6 of the Tc–Tc pairs at 5.41 Å", "energy_meV_per_magnetic_atom": 3.3}, {"order": "spins opposed in all of the Tc–Tc pairs at 5.41 Å", "energy_meV_per_magnetic_atom": 3.7}]}, "ground_state": {"method": "r²SCAN", "program": "dft", "energy_above_hull_meV_per_atom": 0}, "notes_on_the_results": {"notes": ["By their coarse meshes of k-points, the list's energies can be several meV off.", "This is the lowest state found from six collinear starts. The list's distances and energies, per Tc, are from rougher runs with fewer k-points, on the structure relaxed from parallel spins. With the full k-points, and relaxed only where that promised a gain, the best other state lies 1.6 meV per Tc higher. The list leaves out the state without moments, which lies at +456.", "In its magnetic order, a distortion strains the crystal by up to 1.2% and shifts atoms by up to 0.03 Å, which is averaged out in the structure that is given.", "Without a U, the gap in r²SCAN of a compound with moments on an open d shell can be several times too narrow.", "The search for the ground state has two passes, and its times and messages cover both. That descent is used where it ends clearly lower. The competing phases had no such descent, so a magnetic one may have a lower state too, which would raise the crystal against it. Other runs, those with parallel spins too, may have ended in higher fillings of the orbitals with no warning, so the differences between the magnetic orders can be off either way.", "The filling of the orbitals can lower the symmetry, and so split sites and k-points that would be equivalent. The space group, polarity and names of k-points here are those of the structure with any slight distortion averaged out. To within 0.01 Å, the relaxed atoms themselves have the space group R-3m."]}}